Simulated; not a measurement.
{"formula": "Hf3Ti2As3", "space_group": "P6_3/mcm", "property": "Bader charges", "method": {"name": "r²SCAN, with Bader's analysis of the density", "program": "our DFT code", "known_error": "In our tests on over 100 crystals, our DFT code's and VASP's mean charges of an element differed by 0.01 e in the median, and by about 0.3 e at most, in perchlorates, where our DFT code's match a calculation with all the electrons."}, "notes": ["A Bader charge is not an oxidation state: in a salt it's usually smaller, and in an alloy it also counts how the atoms share the space.", "Our own script averages the atoms' charges, and gives any maximum of the density on a bond between two like atoms of a non-metal or metalloid to those atoms.", "Electrons between the atoms, as in an electride, count as an atom's unless the density has a maximum there.", "The values leave out spin–orbit coupling."], "structure": {"cell": {"a": 7.774, "c": 5.297}, "sites": [["Hf", "6g", 0.254, 0, 0.25], ["Ti", "4d", "1/3", "2/3", 0], ["As", "6g", 0.6086, 0, 0.25]], "relaxed_in": "r²SCAN", "starting_structure": "a calculated one, made by putting other elements into a structure from the Materials Project or the Crystallography Open Database and relaxing it with the learned potential PET-OMat"}, "values": {"mean_charges_e": {"Hf": 1.17, "Ti": 1.02, "As": -1.85}, "mean_basin_volumes_Å3": {"Hf": 16.4, "Ti": 11.2, "As": 22.4}}, "ground_state": {"method": "r²SCAN", "program": "our DFT code", "energy_above_hull_meV_per_atom": 88, "magnetic_order": "none"}, "run_times": {"this_property": ["Our DFT code, r²SCAN single point with Bader charges (16 atoms, 490 k-points): 99 s on 4 vCPUs (Intel Xeon)."]}}